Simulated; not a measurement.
{"formula": "CuFe2O4", "space_group": "P4_122", "property": "band gap", "method": {"name": "HSE06, without phonons or spin–orbit coupling", "program": "dft", "known_error": "In our tests on 44 magnetic insulators of 3d metals, HSE06 missed the measured gap, mostly an edge of absorption, by 0.7 eV on average, and was usually too wide."}, "notes": ["The least direct gap is taken within one spin.", "HSE06 can hold up moments and open a false gap in a compound that is really a metal, as many with one d electron or a mixed valence are.", "Excitations within a partly filled d shell can absorb light far below this gap.", "The remaining notes are on the crystal's structure and ground state.", "r²SCAN binds monovalent Cu in oxides too weakly against divalent Cu and the metal, by about 0.1 eV for each Cu atom in our test against measurement. So it makes Cu₂O unstable against CuO and Cu, though the real one is stable.", "r²SCAN+U can choose the wrong magnetic order, or give one to a crystal that really has none."], "structure": {"cell": {"a": 5.801, "c": 8.786}, "sites": [["Cu", "4a", 0, 0.2474, 0], ["Fe", "4b", 0.5, 0.2425, 0], ["Fe", "4c", 0.251, 0.251, 0.375], ["O", "8d", 0.0183, 0.2512, 0.7399], ["O", "8d", 0.2523, 0.4869, 0.9906]], "relaxed_in": "r²SCAN+U (U = 2.5 eV on Fe)", "starting_structure": "a calculated one from the Open Quantum Materials Database"}, "values": {"band_gap_eV": 2.95, "gap_type": "between opposite spins", "valence_top_at": "Γ", "conduction_bottom_at": "M", "least_direct_gap_eV": 3.12, "least_direct_gap_at": "M", "sizes_of_the_largest_moments_within_atomic_spheres_μB": {"Fe": 3.95, "Cu": 0.73}}, "ground_state": {"method": "r²SCAN+U", "program": "dft", "energy_above_hull_meV_per_atom": 43, "band_gap_eV": 0.58, "magnetic_order": "ferrimagnetic"}, "notes_on_the_results": {"notes": ["The valence top is in the majority spin, and the conduction bottom in the other."]}, "run_times": {"this_property": ["HSE06 single point (28 atoms, 32 k-points, spin-polarised): 75 s on 16 vCPUs (AMD EPYC)."]}}